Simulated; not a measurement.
{"property": "capture of carriers at a defect's level", "host": "α-Al₂O₃", "formula": "Al2O3", "space_group": "R-3c", "defect": "Ge on a site of Al next to an interstitial O", "symbol": "Ge_Al–O_i", "level": "(-2/-3)", "series": ["Capture at the levels of Ge_Al–O_i in α-Al₂O₃", "Capture at the (-2/-3) level of Ge_Al in α-Al₂O₃, alone and with a neighbouring defect", "Capture at the (-2/-3) level of O_i in α-Al₂O₃, alone and with a neighbouring defect"], "method": "Every value is calculated by DFT, and not measured, in our plane-wave PAW DFT code. Each is under its method's name: the screened hybrid HSE06; DD-r²SCAN, which is r²SCAN with a share of 1/ε∞ = 0.322 of unscreened exact exchange; the middle-range hybrid HISS; or plain r²SCAN, whose gap is too narrow. The cell has 190 sites, on r²SCAN's lattice, with one mean-value k-point and smooth cutoffs centred on 510 eV (HSE06 and HISS) and 540 eV (DD-r²SCAN and r²SCAN). Each charge's start came from a search of many sites, shapes and spins in r²SCAN and HSE06, on an earlier build. HSE06 relaxed those starts. To find two states that a downhill path joins, one charge's structure is then given the other charge and relaxed. Each method relaxed both states at those spins, and followed each along the line through the minima, with closed shells kept unpolarised. Lower electronic states were searched for at both minima's structures, and not at the other points. The points take a looser SCF tolerance than the default, which moved a test's energy by under 0.2 meV. Where the carrier leaves its orbital on the defect, the difference of the two curves is extended as a straight line. Levels have Kumagai and Oba's correction (Phys. Rev. B 89, 195205), and count from that method's own band edges. The ions beyond the cell are added, as a second vibration that a point charge displaces, to the relaxation energies, Huang–Rhys factors, light, barriers and cross-sections. Cross-sections follow Alkauskas, Yan and Van de Walle (Phys. Rev. B 90, 075202), on each method's anharmonic curves. All take HSE06's electron–phonon coupling with the bands within 26 meV of the edge, uncorrected for the cell's charge, and a point charge's Sommerfeld factor at HSE06's harmonic mean mass. That analysis is by our own code. There is no spin–orbit coupling, dispersion term, vibrational entropy or narrowing of the gap by vibrations.", "lab_check": {"result": "This kind missed most of the marks that were set before it was compared with measurements. Only its levels passed. The figures are HSE06's, mostly for Si, Ge and GaN, and no gate oxide or silicon nitride was checked.", "levels": "Passed in HSE06 and DD-r²SCAN, and missed in the other two. 55 of 57 were found, and missed by 0.13 eV on average (10% of the gap), and by up to 0.67. DD-r²SCAN's missed by 0.13, HISS's by 0.18 and r²SCAN's by 0.28. Differences within a host missed by 0.14 eV, which is 90% of their mean size, though those over 0.2 eV had the right sign in 93% of pairs. The only three in oxides (Ga₂O₃ and ZnO) were all about 0.4 eV too shallow (34 to 71% of their depth). HSE06's gaps of GaN and AlN are 8% too narrow, and the other hybrids' 5 to 16% too wide. Oxides' gaps may be further off.", "relaxation_energies": "Missed. 20 were too large by 0.17 eV on average (53% of the measured mean), as an offset and not a factor, and the other hybrids' were larger still. In GaN about 0.07 eV of that comes from how the measured ones are defined. Changes within a host were good to 28%, and those over 0.1 eV had the right sign in 96% of pairs. Ten phonon energies were 37% too low, largely as they leave out the ions beyond the cell.", "light": "Missed. All 16 energies were too low, by 0.45 eV on average (17%; DD-r²SCAN's missed by 12% and HISS's by 11%) and by up to 1.3 in ZnO, though changes over 0.2 eV within a host all had the right sign. Ten widths in GaN were within 11% on average, but their order was unreliable.", "cross_sections": "Missed badly. 30 of 44 got a value. The 16 that release under three times their relaxation energy were off by a median factor of 10, and by up to 10⁵. The other 14 were off by a median factor of about 6,000, and by up to 10¹⁰ or more, nearly all too low, as were all 7 at attractive centres.", "barriers": "Missed. The cross-sections' own had a value for only 11, which missed by 0.02 eV on average, or as much as their size. Of the 16 classical barriers on the curves, 8 were under 0.1 eV, and the rest were 0.12 to 2.3 eV. So a high barrier or a small cross-section here doesn't show that the real capture is slow."}, "known_error": "A random sample, of 69 levels of 25 defects, was repeated in HSE06 in a cell about twice as large, at one k-point. In gaps over 2 eV the levels moved by 0.3% of the gap on average, the relaxation energies by 1.5% of their mean and the barriers by 5% of theirs. In narrower gaps those were 1.3%, 7% and 27%, the last mostly in a few cases. Cross-sections typically moved under twofold, but at worst by over 10⁵ (in Ge). By the later, fuller set of those repeats, about one in nine distances between the minima, and one in seven Huang–Rhys factors, moved by 10% or more. Searching 26 crossings in all coordinates changed their barriers by about 20% of their mean, and lowered 5 by over 0.1 eV. In a small cell, VASP's HSE06 repeated 172 sums of the two relaxation energies to 0.3% of their mean in the wider gaps, and to 0.5% in the narrower. In one more it ended in another electronic state, and was 55% higher. A barrier that rests on an extended curve is rough. Searching 61 defects again, with three times the random moves, found a lower state at 7 of their 183 stable charges (4%).", "definitions": "Q is the mass-weighted distance along the straight line from the higher charge's minimum (x = 0) to the lower's (x = 1). A charge's relaxation energy is its energy at the other's structure above its own minimum. Its phonon energy is from the cell's curvature along Q about that minimum, and its Huang–Rhys factor counts the phonons in its relaxation. A barrier on the curves is the least classical energy at which the two states meet, with the carrier at its band's edge. Tunnelling or a crossing off the line can make a real activation energy far lower, and a repulsive centre's field adds to it. Marcus's is (released − λ)²/4λ, for the mean relaxation energy λ, where the two are within twofold. A capture is inverted if it releases more than the final charge's relaxation energy. Light's energies are vertical ones, between the level and that band's edge. They're given where they lie in the gap and both charges keep the carrier on the defect, and don't show that it glows. A width is at half height, for a Gaussian. It takes one vibration along the line for all those in the cell, and so is narrower than they would give wherever soft and stiff ones both take part. A cross-section is for direct capture by many phonons alone, into one final structure, and is the coefficient over √(3kT/m), with the density-of-states mass. It leaves out capture through excited or hydrogen-like states, other vibrations, Auger capture and light, so a real one can be far larger. The carrier is taken to be in its band, though many oxides trap holes by themselves. A host's atom between the sites, with an empty site beside it, has sometimes just swung aside by about 1 Å, with its bonds whole. A small v is a vacancy.", "notes_with_values_in_HSE06_unless_they_name_another_method": ["Some of these results are doubtful; see the notes after them."], "band_gap_eV": {"HSE06": 8.11, "DD-r²SCAN": 10.15, "HISS": 9.45, "r²SCAN": 7.15}, "level_above_valence_band_eV": {"HSE06": 5.99, "DD-r²SCAN": 7.2, "HISS": 6.68, "r²SCAN": 5.27}, "distance_between_the_minima_u½Å": {"HSE06": 1.72, "DD-r²SCAN": 1.9, "HISS": 1.88, "r²SCAN": 1.68}, "longest_move_of_an_atom_Å": {"HSE06": 0.21, "DD-r²SCAN": 0.25, "HISS": 0.24, "r²SCAN": 0.21}, "part_of_each_relaxation_energy_from_ions_beyond_the_cell_eV": 0.39, "states": [{"charge": -2, "net_spin_μB": 1, "structure_in_HSE06": "One O lies between the sites, with 4 Al at 1.87 to 1.97 Å and 3 O at 2.12 to 2.28 Å. One O lies between the sites, with 1 Ge at 1.87 Å, 3 Al at 1.89 to 1.95 Å and 4 O at 2.12 to 2.45 Å. One Ge lies 0.48 Å from a 6-fold site of Al, with 5 O at 1.87 to 2.33 Å. A 4-fold site of O is empty, 1.10 Å from the O, 1.10 Å from the O and 2.96 Å from the Ge.", "relaxation_energy_eV": {"HSE06": 1.55, "DD-r²SCAN": 1.72, "HISS": 1.72, "r²SCAN": 1.48}, "phonon_energy_meV": {"HSE06": 60, "DD-r²SCAN": 59, "HISS": 60, "r²SCAN": 59}, "Huang_Rhys_factor": {"HSE06": 23.0, "DD-r²SCAN": 26.0, "HISS": 26.0, "r²SCAN": 22.0}}, {"charge": -3, "net_spin_μB": 0, "structure_in_HSE06": "One O lies between the sites, with 4 Al at 1.88 to 1.92 Å and 4 O at 2.12 to 2.44 Å. One O lies between the sites, with 3 Al at 1.85 to 1.92 Å, 1 Ge at 1.97 Å and 3 O at 2.12 to 2.36 Å. One Ge lies 0.46 Å from a 6-fold site of Al, with 7 O at 1.97 to 2.55 Å. A 4-fold site of O is empty, 1.16 Å from the O, 1.02 Å from the O and 2.98 Å from the Ge.", "relaxation_energy_eV": {"HSE06": 1.66, "DD-r²SCAN": 1.83, "HISS": 1.85, "r²SCAN": 1.59}, "phonon_energy_meV": {"HSE06": 59, "DD-r²SCAN": 57, "HISS": 58, "r²SCAN": 59}, "Huang_Rhys_factor": {"HSE06": 25.0, "DD-r²SCAN": 29.0, "HISS": 29.0, "r²SCAN": 24.0}}], "electron_capture": {"reaction": "Ge_Al–O_i(-2) + e⁻ → Ge_Al–O_i(-3)", "centre": "repulsive", "energy_released_eV": {"HSE06": 2.12, "DD-r²SCAN": 2.95, "HISS": 2.77, "r²SCAN": 1.88}, "barrier_on_the_curves_eV": {"HSE06": 0.03, "r²SCAN": 0.01}, "Marcus's_barrier_eV": {"HSE06": 0.04, "DD-r²SCAN": 0.19, "HISS": 0.13, "r²SCAN": 0.02}, "emitted_light_eV": {"HSE06": 0.46, "DD-r²SCAN": 1.11, "HISS": 0.91, "r²SCAN": 0.29}, "its_width_at_0_K_eV": {"DD-r²SCAN": 0.83}, "absorbed_light_that_frees_the_carrier_eV": {"HSE06": 3.67, "DD-r²SCAN": 4.67, "HISS": 4.49, "r²SCAN": 3.36}, "direct_multiphonon_cross_section_at_300_K_cm²": {"HSE06": 4e-18, "DD-r²SCAN": 2.6e-19, "HISS": 8.4e-19, "r²SCAN": 5.9e-18}, "its_range_among_the_hybrids_in_decades": 1.2, "in_HSE06": {"coupling_eV_per_u½Å": 0.11, "coupling_taken_at": "Ge_Al–O_i(-3)", "Sommerfeld_factor_at_300_K": 0.00023, "coefficient_at_300_K_cm³_per_s": 7.6e-11, "cross_section_cm²": {"150 K": 3e-19, "450 K": 1.4e-17}, "its_activation_energy_near_300_K_eV": 0.08}}, "hole_capture": {"reaction": "Ge_Al–O_i(-3) + h⁺ → Ge_Al–O_i(-2)", "centre": "attractive", "energy_released_eV": {"HSE06": 5.99, "DD-r²SCAN": 7.2, "HISS": 6.68, "r²SCAN": 5.27}, "barrier_rests_on_an_extended_curve_in": "r²SCAN", "barrier_on_the_curves_eV": {"HSE06": "over 2.5", "DD-r²SCAN": "over 2.5", "HISS": "over 2.5", "r²SCAN": "over 2.5"}, "Marcus's_barrier_eV": {"HSE06": "over 2.5", "DD-r²SCAN": "over 2.5", "HISS": "over 2.5", "r²SCAN": 2.27}, "emitted_light_eV": {"HSE06": 4.44, "DD-r²SCAN": 5.48, "HISS": 4.95, "r²SCAN": 3.79}, "its_width_at_0_K_eV": {"HSE06": 0.75, "DD-r²SCAN": 0.77, "HISS": 0.77, "r²SCAN": 0.73}, "absorbed_light_that_frees_the_carrier_eV": {"HSE06": 7.65, "DD-r²SCAN": 9.04, "HISS": 8.53, "r²SCAN": 6.86}, "doubts_on_the_cross_section": "In HSE06 the capture releases over three times its relaxation energy, where one vibration gives far too little, and other routes usually take over. An attractive centre often captures much faster through its hydrogen-like states.", "direct_multiphonon_cross_section_at_300_K_cm²": {"HSE06": "under 1e-24", "DD-r²SCAN": "under 1e-24", "HISS": "under 1e-24", "r²SCAN": "under 1e-24"}, "in_HSE06": {"coupling_eV_per_u½Å": 0.068, "coupling_taken_at": "Ge_Al–O_i(-2)", "Sommerfeld_factor_at_300_K": 46.0}}, "agreement_between_methods": {"the_level_lies": {"in the gap's upper half": "HSE06, DD-r²SCAN, HISS and r²SCAN"}, "the_lower_barrier_on_the_curves_is": {"the electron's": "HSE06, DD-r²SCAN, HISS and r²SCAN"}, "the_electron's_capture_is": {"inverted": "HSE06, DD-r²SCAN, HISS and r²SCAN"}, "the_hole's_capture_is": {"inverted": "HSE06, DD-r²SCAN, HISS and r²SCAN"}, "range_of_λ_among_the_hybrids_as_percent_of_its_mean": 11}, "atoms_in_HSE06": {"orbital_that_takes_the_carrier": "By Löwdin's projections at x = 0.5 and one k-point, which can make like atoms differ, it has 48% on Ge1 (mostly s), 10% on O4 (mostly p), 8% on O3 (mostly p), 8% on O5 (mostly p) and 6% on O8 (mostly p), and 2% on the half of the atoms that is furthest from the defect.", "bonds_and_near_distances_that_change_most_Å_from_-2_to_-3": ["O4–Ge1 1.933 → 2.138", "O3–Al1 2.150 → 1.971", "O3–Ge1 1.900 → 2.040", "O5–Ge1 1.952 → 2.062", "O2–Ge1 1.873 → 1.973", "O9–Al1 2.192 → 2.290"], "columns": "atom | place at x = 0, in Å from the defect's middle | move to x = 1, in Å | moments at x = 0 and 1, in μB | Bader charges likewise", "nearest_atoms": ["O1 | 0.06 -0.86 -1.55 | -0.04 -0.02 -0.05 | 0.00 0.00 | -1.70 -1.71", "O2 | 0.07 0.24 0.27 | 0.09 -0.03 -0.04 | 0.03 0.00 | -1.59 -1.64", "Ge1 | -0.49 0.93 1.92 | 0.01 0.01 0.02 | 0.41 0.00 | 1.95 1.41", "Al1 | -0.52 -1.61 0.06 | -0.01 0.03 0.00 | 0.00 0.00 | 2.59 2.59", "Al2 | -0.52 0.96 -1.38 | 0.02 0.00 0.03 | 0.00 0.00 | 2.59 2.59", "Al3 | 1.80 -0.39 -2.05 | -0.01 0.00 0.01 | 0.00 0.00 | 2.58 2.58", "O3 | -1.55 -0.62 1.67 | 0.03 -0.14 -0.11 | 0.09 0.00 | -1.59 -1.66", "Al4 | 1.84 -0.27 0.75 | 0.01 -0.01 0.01 | 0.00 0.00 | 2.58 2.58", "O4 | -1.53 2.50 1.45 | -0.12 0.18 -0.01 | 0.11 0.00 | -1.60 -1.67", "O5 | 1.42 1.28 1.68 | 0.12 -0.02 -0.02 | 0.09 0.00 | -1.62 -1.67", "Al5 | -0.46 -1.56 -3.31 | -0.01 0.00 0.01 | 0.00 0.00 | 2.59 2.59", "O6 | 1.31 -1.94 -2.98 | 0.01 0.00 0.00 | 0.00 0.00 | -1.73 -1.73", "O7 | -1.53 -0.11 -2.99 | -0.03 0.00 -0.04 | 0.00 0.00 | -1.72 -1.72", "O8 | 0.18 -0.31 3.77 | 0.00 -0.04 0.05 | 0.08 0.00 | -1.66 -1.69", "O9 | -1.30 -3.01 1.56 | 0.01 -0.08 0.04 | 0.00 0.00 | -1.72 -1.71"]}, "curves_in_HSE06": {"columns": "x | Q in u½Å | the cell's energy in eV above its own minimum, of Ge_Al–O_i(-2) | of Ge_Al–O_i(-3). Brackets mark a point that the curve leaves out, as one charge's electrons are changing their state there or before it, and a dash one that wasn't obtained.", "points": ["-1.34 | -2.31 | 2.611 | (5.827)", "-1.00 | -1.73 | 1.416 | (4.565)", "-0.67 | -1.16 | 0.614 | (3.381)", "-0.34 | -0.58 | 0.150 | 2.245", "0.00 | 0.00 | 0.000 | 1.266", "0.25 | 0.43 | 0.077 | 0.712", "0.50 | 0.86 | 0.301 | 0.315", "0.75 | 1.29 | 0.663 | 0.078", "1.00 | 1.72 | 1.155 | 0.000", "1.33 | 2.30 | 2.004 | 0.138", "1.70 | 2.93 | 3.162 | 0.597", "2.07 | 3.58 | 4.588 | 1.398", "2.47 | 4.26 | 6.323 | 2.599"]}, "host_crystal": {"primitive_cell_Å": ["-4.7596 0.0000 0.0000", "2.3798 -4.1219 0.0000", "-2.3798 1.3740 4.3321"], "supercell_matrix": [[-2, -3, -1], [0, 2, -1], [3, 0, -1]], "nearest_image_Å": 12.7, "means_over_directions_in_r²SCAN": {"optical_permittivity": 3.1, "static_permittivity": 10.1, "mean_longitudinal_optical_phonon_meV": 108}, "masses_of_one_band_and_valley_in_HSE06": {"electron": {"density_of_states": 0.38, "harmonic_mean": 0.38}, "hole": {"density_of_states": 2.1, "harmonic_mean": 0.9}}}, "notes_on_the_results": {"notes_with_values_in_HSE06_unless_they_name_another_method": ["Ge_Al–O_i(-2) is never the lowest charge (a negative U), by at least 0.02 eV: -1 and -3 are equal at 6.01 eV from the valence band's edge."]}, "run_times": ["HSE06 relaxation and search for lower electronic states in our DFT code, 3 runs (191 atoms): 21 to 25 s each on one H100.", "HSE06 in our DFT code: both charges' relaxations, the points of both curves, and the searches for lower electronic states (191 atoms): 172 s on one H100.", "HSE06 relaxation of the perfect supercell, and band edges in the primitive cell, in our DFT code (190 atoms): 22 s on one H200.", "HSE06 electron–phonon couplings with the band edges in our DFT code (191 atoms): 110 s on one H100.", "DD-r²SCAN in our DFT code: both charges' relaxations, the points of both curves, and the searches for lower electronic states (191 atoms): 180 s on one H100.", "DD-r²SCAN relaxation of the perfect supercell, and band edges in the primitive cell, in our DFT code (190 atoms): 14 s on one H200.", "HISS in our DFT code: both charges' relaxations, the points of both curves, and the searches for lower electronic states (191 atoms): 192 s on one H100.", "HISS relaxation of the perfect supercell, and band edges in the primitive cell, in our DFT code (190 atoms): 28 s on one H200.", "r²SCAN in our DFT code: both charges' relaxations, the points of both curves, and the searches for lower electronic states (191 atoms): 638 s on 32 vCPUs (Intel Xeon 6975P-C).", "r²SCAN relaxation of the perfect supercell, and band edges in the primitive cell, in our DFT code (190 atoms): 12 s on 32 vCPUs (AMD EPYC)."]}